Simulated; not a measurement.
{"material": "LaNi₃ on AlN(10-10)", "family": "contacts to nitride semiconductors", "design": {"semiconductor": "AlN", "face": "(10-10)", "contact": "LaNi3"}, "name": "LaNi₃ on AlN(10-10)", "semiconductor": "AlN", "semiconductor_face": "(10-10)", "contact": "LaNi3", "contact_structure": "relaxed from COD 1539220", "contact_space_group": "R-3m", "spin": "none, so any magnetic order is left out", "terminating_element": null, "segregated_element": null, "method": "Periodic cells of alternating semiconductor and contact, each with two interfaces and its own orientation of the contact, which takes the strain. The learned potential PET-MAD chose each cell's endings and arrangement. Our DFT code then relaxed all but the semiconductor's middle in r²SCAN (PAW, 480 eV). A barrier joins r²SCAN's Fermi level to the bulk's HSE06 band edges through the electrostatic potential in that middle, with spin–orbit coupling in the valence edge. It and the interface energy are means of the cell's two interfaces. The interface energy is against the bulk semiconductor and the strained contact, whose strain energy is the learned potential's, at the chemical potentials given, which are in the middle of any range that is left free, and against the pure element for any added atoms. That with no reservoir has each cell at the potentials that favour it least, of those that the two crystals allow. A relaxation has settled once its forces are under 0.12 eV/Å and the next step promises under 0.03 eV, or once they are under 0.35 eV/Å and two steps have gained under 0.03 eV.", "check_against_measurements": {"summary": "This method failed its comparison with measurements on such contacts. Against published electron barriers of 13 contacts on GaN and AlN, it was 1.16 eV off (root mean square), though studies of n-type and p-type layers differ by more than that among themselves. Within one study, the difference between two contacts was 1.00 eV off, which is worse than the 0.42 eV of predicting none. AlGaN₂, BN, most compounds and interface energies are unchecked. That comparison came before the search was made to favour stoichiometric faces, and a rerun of most of its cases was still worse than predicting none. The calculated gaps of GaN and AlN are 3.15 and 5.61 eV, against a measured 3.43 (Liu et al., MRS Proceedings) and 6.02 (Physical Review B 82, 075208, 2010). So these values are this method's, and aren't known to be a real contact's.", "properties": {}}, "notes": ["with one cell, the barrier is that of the arrangement found, and another search could give a different one", "every interface is clean and at 0 K; the search lets the outer 3 to 4 Å of each crystal mix, which for a reactive metal can take up most or all of the contact, as that may be only 11 Å thick", "the search is short and can miss the lowest arrangement, and the barriers have no image lowering or band bending", "the k-mesh is shifted to leave out the zone's centre, so states at a band's very edge aren't sampled; a negative barrier means that the Fermi level lies in the band, and its size is rough", "VASP supplied the band edges' small steps from the k-mesh to the true extrema, and the spin–orbit shift", "in choosing the cells, any more or less N than a stoichiometric face has was priced at whichever end of the semiconductor's range of chemical potentials favours it least"], "electron_barrier_eV": 2.54, "hole_barrier_eV": 3.07, "hse06_band_gap_eV": 5.61, "interface_energy_J_per_m2": 1.53, "interface_energy_with_no_reservoir_J_per_m2": 1.89, "values_are": "means over the cells", "cells_without_a_result": 0, "barrier_standard_error_eV": 0.27, "barrier_standard_error_is": "from the 0.27 eV by which such a contact's cells usually scatter", "chemical_potentials_against_the_elements_eV": {"Al": -1.63, "N": -1.63, "La": -0.52, "Ni": -0.17}, "cells": [{"contact_face": "(01-12)", "contact_strains_percent": [6.1, -0.8], "area_angstrom2": 46.3, "formula": "Al54La14N54Ni30", "electron_barrier_eV": 2.54, "hole_barrier_eV": 3.07, "interface_energy_J_per_m2": 1.53, "rough_electron_barriers_at_the_semiconductors_upper_and_lower_faces_from_the_field_in_its_middle_eV": [2.77, 2.32], "k_mesh": [6, 4, 1], "largest_force_eV_per_angstrom": 0.107, "relaxation_settled": true, "thickest_mixed_layer_angstrom": 0.0, "contact_atoms": 44, "contact_atoms_over_3.6_angstrom_from_the_semiconductors": 34, "structure_from_the_learned_potential": {"lattice_angstrom": [[0.0, 4.974, 0.0], [-9.318, 0.0, 0.0], [0.108, 2.174, 41.048]], "species": ["La", "Ni", "Ni", "Ni", "Ni", "Ni", "Ni", "Ni", "Ni", "La", "La", "La", "Al", "N", "Al", "N", "Al", "N", "N", "N", "N", "Al", "Al", "Al", "Al", "Al", "N", "N", "Al", "N", "N", "N", "N", "Al", "Al", "Al", "Al", "N", "Al", "N", "Al", "N", "Al", "N", "Al", "N", "Al", "N", "Al", "N", "Al", "N", "Al", "N", "Al", "N", "Al", "N", "Al", "N", "Al", "N", "Al", "N", "Al", "N", "Al", "N", "Al", "N", "Al", "N", "Al", "N", "Al", "N", "Al", "N", "Al", "N", "Al", "N", "Al", "N", "Al", "N", "Al", "N", "Al", "N", "Al", "N", "Al", "N", "Al", "N", "Al", "Al", "Al", "N", "N", "N", "N", "N", "Al", "Al", "N", "Al", "Al", "Al", "N", "N", "Al", "N", "Al", "N", "Al", "N", "N", "Al", "La", "La", "Ni", "La", "Ni", "Ni", "La", "Ni", "La", "Ni", "Ni", "Ni", "Ni", "Ni", "Ni", "La", "Ni", "Ni", "La", "Ni", "La", "Ni", "Ni", "Ni", "Ni", "Ni", "Ni", "La", "Ni", "Ni", "La", "Ni"], "cartesian_positions_angstrom": [[-8.824, 0.433, -16.285], [-3.681, 2.907, -16.155], [-5.831, 1.582, -15.998], [-5.883, 4.014, -15.986], [-2.064, 1.435, -15.214], [-1.957, 4.029, -14.903], [-4.138, 0.195, -14.691], [-6.474, 0.311, -13.955], [-0.13, 0.114, -13.686], [-7.76, 2.94, -13.559], [-4.621, 2.683, -13.461], [-1.48, 2.257, -13.017], [-6.247, 4.987, -11.402], [-6.219, 3.06, -11.294], [-9.268, 4.921, -11.25], [-3.1, 3.045, -11.194], [-3.129, 4.902, -11.152], [-9.315, 3.033, -11.155], [-4.688, 0.589, -10.394], [-1.556, 0.603, -10.372], [-7.744, 0.578, -10.346], [-7.736, 2.468, -10.305], [-4.7, 2.488, -10.309], [-1.542, 2.502, -10.184], [-7.753, 4.97, -8.536], [-4.68, 4.977, -8.536], [-4.667, 3.079, -8.537], [-7.755, 3.074, -8.526], [-1.549, 4.988, -8.496], [-1.555, 3.098, -8.463], [-3.118, 0.601, -7.651], [-9.311, 0.599, -7.642], [-6.211, 0.596, -7.637], [-6.214, 2.493, -7.611], [-9.296, 2.497, -7.599], [-3.127, 2.499, -7.601], [-6.211, 0.012, -5.823], [-6.211, 3.088, -5.837], [-3.109, 0.015, -5.823], [-3.11, 3.09, -5.833], [0.003, 0.014, -5.821], [0.003, 3.09, -5.831], [-7.765, 2.501, -4.931], [-7.765, 0.602, -4.931], [-4.659, 2.501, -4.931], [-4.659, 0.602, -4.931], [-1.553, 2.501, -4.931], [-1.553, 0.602, -4.931], [-4.659, 0.014, -3.138], [-4.659, 3.089, -3.138], [-1.553, 0.014, -3.138], [-1.553, 3.089, -3.138], [-7.765, 0.014, -3.138], [-7.765, 3.089, -3.138], [-6.212, 2.501, -2.242], [-6.212, 0.602, -2.242], [-3.106, 2.501, -2.242], [-3.106, 0.602, -2.242], [0.0, 2.501, -2.242], [0.0, 0.602, -2.242], [-3.106, 0.014, -0.448], [-3.106, 3.089, -0.448], [0.0, 0.014, -0.448], [0.0, 3.089, -0.448], [-6.212, 0.014, -0.448], [-6.212, 3.089, -0.448], [-4.659, 2.501, 0.448], [-4.659, 0.602, 0.448], [-1.553, 2.501, 0.448], [-1.553, 0.602, 0.448], [-7.765, 2.501, 0.448], [-7.765, 0.602, 0.448], [-1.553, 0.014, 2.242], [-1.553, 3.089, 2.242], [-7.765, 0.014, 2.242], [-7.765, 3.089, 2.242], [-4.659, 0.014, 2.242], [-4.659, 3.089, 2.242], [-3.106, 2.501, 3.138], [-3.106, 0.602, 3.138], [0.0, 2.501, 3.138], [0.0, 0.602, 3.138], [-6.212, 2.501, 3.138], [-6.212, 0.602, 3.138], [0.0, 0.014, 4.931], [0.0, 3.089, 4.931], [-6.212, 0.014, 4.931], [-6.212, 3.089, 4.931], [-3.106, 0.014, 4.931], [-3.106, 3.089, 4.931], [-1.555, 2.502, 5.832], [-1.558, 0.602, 5.843], [-7.766, 2.501, 5.809], [-7.764, 0.607, 5.817], [-4.655, 2.5, 5.825], [-4.656, 0.601, 5.841], [-7.76, 4.988, 7.582], [-4.644, 4.987, 7.626], [-1.569, 4.99, 7.628], [-7.768, 3.094, 7.61], [-4.647, 3.086, 7.639], [-1.557, 3.087, 7.657], [-9.307, 0.608, 8.48], [-6.217, 0.604, 8.491], [-6.221, 2.496, 8.48], [-9.301, 2.501, 8.509], [-3.109, 0.587, 8.577], [-3.108, 2.487, 8.546], [-9.28, 4.989, 10.224], [-6.237, 4.983, 10.254], [-6.236, 3.097, 10.28], [-9.276, 3.094, 10.347], [-3.11, 4.986, 10.408], [-3.123, 3.077, 10.422], [-4.74, 2.439, 11.145], [-1.495, 0.583, 11.187], [-1.51, 2.442, 11.185], [-7.768, 0.566, 11.217], [-4.708, 0.591, 11.238], [-7.722, 2.467, 11.303], [-0.23, 4.967, 13.193], [-6.013, 0.174, 13.345], [-6.934, 2.739, 13.664], [-3.101, 2.529, 14.295], [-1.795, 5.019, 15.173], [-4.163, 5.045, 15.693], [-9.064, 2.518, 15.847], [-7.125, 5.01, 16.269], [-5.629, 2.572, 16.56], [-0.235, 5.011, 17.017], [-2.474, 1.334, 17.015], [-2.486, 3.742, 17.01], [-7.847, 3.757, 18.277], [-7.846, 1.318, 18.273], [-0.816, 2.548, 18.378], [-4.738, 5.043, 18.559], [-3.305, 2.544, 18.984], [-5.978, 2.543, 19.595], [-1.339, 5.037, 19.673], [-8.645, 2.546, 20.301], [-7.285, 5.024, 20.725], [-1.802, 2.559, 20.935], [-4.096, 1.304, 20.973], [-4.104, 3.765, 20.967], [-0.137, 1.304, 22.282], [-0.139, 3.808, 22.287], [-2.428, 4.998, 22.284], [-6.292, 2.53, 22.586], [-4.955, 5.006, 22.95], [-7.592, 5.037, 23.728], [-2.93, 2.51, 23.534], [-0.928, 5.063, 24.232]]}, "structure_relaxed_in_r2scan": {"lattice_angstrom": [[0.0, 4.974, 0.0], [-9.318, 0.0, 0.0], [-0.04, 2.227, 41.075]], "species": ["La", "Ni", "Ni", "Ni", "Ni", "Ni", "Ni", "Ni", "Ni", "La", "La", "La", "Al", "N", "Al", "N", "Al", "N", "N", "N", "N", "Al", "Al", "Al", "Al", "Al", "N", "N", "Al", "N", "N", "N", "N", "Al", "Al", "Al", "Al", "N", "Al", "N", "Al", "N", "Al", "N", "Al", "N", "Al", "N", "Al", "N", "Al", "N", "Al", "N", "Al", "N", "Al", "N", "Al", "N", "Al", "N", "Al", "N", "Al", "N", "Al", "N", "Al", "N", "Al", "N", "Al", "N", "Al", "N", "Al", "N", "Al", "N", "Al", "N", "Al", "N", "Al", "N", "Al", "N", "Al", "N", "Al", "N", "Al", "N", "Al", "N", "Al", "Al", "Al", "N", "N", "N", "N", "N", "Al", "Al", "N", "Al", "Al", "Al", "N", "N", "Al", "N", "Al", "N", "Al", "N", "N", "Al", "La", "La", "Ni", "La", "Ni", "Ni", "La", "Ni", "La", "Ni", "Ni", "Ni", "Ni", "Ni", "Ni", "La", "Ni", "Ni", "La", "Ni", "La", "Ni", "Ni", "Ni", "Ni", "Ni", "Ni", "La", "Ni", "Ni", "La", "Ni"], "cartesian_positions_angstrom": [[-8.627, 0.342, -16.337], [-3.512, 2.843, -16.14], [-5.652, 1.557, -15.975], [-5.669, 4.009, -15.974], [-1.857, 1.386, -15.2], [-1.79, 3.997, -14.934], [-3.967, 0.215, -14.437], [-6.383, 0.293, -13.958], [-0.021, 0.156, -13.712], [-7.751, 2.912, -13.656], [-4.604, 2.714, -13.453], [-1.489, 2.31, -13.007], [-6.247, 4.987, -11.364], [-6.228, 3.079, -11.28], [-9.271, 4.945, -11.245], [-3.121, 3.068, -11.175], [-3.168, 4.939, -11.236], [-9.333, 3.07, -11.134], [-4.7, 0.6, -10.36], [-1.576, 0.617, -10.39], [-7.749, 0.596, -10.328], [-7.749, 2.488, -10.32], [-4.71, 2.497, -10.306], [-1.567, 2.519, -10.192], [-7.758, 4.98, -8.539], [-4.683, 4.986, -8.545], [-4.675, 3.088, -8.519], [-7.761, 3.084, -8.516], [-1.562, 4.999, -8.532], [-1.564, 3.107, -8.456], [-3.12, 0.606, -7.646], [-9.323, 0.605, -7.643], [-6.216, 0.601, -7.626], [-6.221, 2.498, -7.615], [-9.304, 2.504, -7.61], [-3.133, 2.504, -7.605], [-6.212, 0.013, -5.829], [-6.212, 3.088, -5.828], [-3.109, 0.017, -5.833], [-3.11, 3.091, -5.825], [-0.0, 0.016, -5.833], [0.002, 3.091, -5.826], [-7.765, 2.501, -4.931], [-7.765, 0.602, -4.931], [-4.659, 2.501, -4.931], [-4.659, 0.602, -4.931], [-1.553, 2.501, -4.931], [-1.553, 0.602, -4.931], [-4.659, 0.014, -3.138], [-4.659, 3.089, -3.138], [-1.553, 0.014, -3.138], [-1.553, 3.089, -3.138], [-7.765, 0.014, -3.138], [-7.765, 3.089, -3.138], [-6.212, 2.501, -2.242], [-6.212, 0.602, -2.242], [-3.106, 2.501, -2.242], [-3.106, 0.602, -2.242], [0.0, 2.501, -2.242], [0.0, 0.602, -2.242], [-3.106, 0.014, -0.448], [-3.106, 3.089, -0.448], [0.0, 0.014, -0.448], [0.0, 3.089, -0.448], [-6.212, 0.014, -0.448], [-6.212, 3.089, -0.448], [-4.659, 2.501, 0.448], [-4.659, 0.602, 0.448], [-1.553, 2.501, 0.448], [-1.553, 0.602, 0.448], [-7.765, 2.501, 0.448], [-7.765, 0.602, 0.448], [-1.553, 0.014, 2.242], [-1.553, 3.089, 2.242], [-7.765, 0.014, 2.242], [-7.765, 3.089, 2.242], [-4.659, 0.014, 2.242], [-4.659, 3.089, 2.242], [-3.106, 2.501, 3.138], [-3.106, 0.602, 3.138], [0.0, 2.501, 3.138], [0.0, 0.602, 3.138], [-6.212, 2.501, 3.138], [-6.212, 0.602, 3.138], [0.0, 0.014, 4.931], [0.0, 3.089, 4.931], [-6.212, 0.014, 4.931], [-6.212, 3.089, 4.931], [-3.106, 0.014, 4.931], [-3.106, 3.089, 4.931], [-1.556, 2.502, 5.846], [-1.557, 0.6, 5.836], [-7.768, 2.499, 5.815], [-7.765, 0.606, 5.804], [-4.654, 2.499, 5.832], [-4.655, 0.6, 5.831], [-7.763, 4.985, 7.579], [-4.645, 4.985, 7.629], [-1.575, 4.988, 7.633], [-7.777, 3.093, 7.602], [-4.646, 3.085, 7.63], [-1.564, 3.084, 7.661], [-9.308, 0.611, 8.465], [-6.223, 0.606, 8.468], [-6.221, 2.496, 8.48], [-9.308, 2.503, 8.528], [-3.11, 0.588, 8.564], [-3.119, 2.488, 8.579], [-9.279, 4.992, 10.213], [-6.236, 4.987, 10.243], [-6.242, 3.104, 10.244], [-9.286, 3.099, 10.358], [-3.125, 4.987, 10.411], [-3.135, 3.073, 10.422], [-4.774, 2.482, 11.239], [-1.493, 0.584, 11.171], [-1.532, 2.46, 11.236], [-7.776, 0.587, 11.208], [-4.716, 0.605, 11.187], [-7.701, 2.482, 11.283], [-0.263, 5.011, 13.132], [-5.993, 0.282, 13.299], [-6.323, 2.803, 13.505], [-3.16, 2.643, 14.406], [-1.87, 5.08, 15.239], [-4.248, 5.065, 15.837], [-9.058, 2.574, 15.762], [-7.054, 5.028, 16.383], [-5.658, 2.554, 16.666], [-0.194, 5.04, 16.966], [-2.478, 1.353, 17.094], [-2.462, 3.778, 17.089], [-7.884, 3.76, 18.305], [-7.88, 1.34, 18.29], [-0.793, 2.546, 18.37], [-4.74, 5.036, 18.647], [-3.298, 2.55, 19.042], [-5.987, 2.546, 19.652], [-1.317, 5.034, 19.71], [-8.636, 2.548, 20.325], [-7.286, 5.036, 20.773], [-1.776, 2.552, 20.976], [-4.062, 1.308, 21.033], [-4.067, 3.773, 21.027], [-0.114, 1.294, 22.305], [-0.112, 3.798, 22.321], [-2.389, 5.003, 22.352], [-6.241, 2.548, 22.591], [-4.935, 5.021, 23.006], [-7.552, 5.041, 23.772], [-2.896, 2.506, 23.601], [-0.851, 5.056, 24.276]]}}], "notes_on_the_results": {"notes": ["the search could add or remove atoms at the chemical potentials given, as if from a reservoir, and the interface energy includes what that gained; had the two crystals been their only source, with pure elements left over, the same cells would give 1.89 J/m², or less if those elements reacted in turn"]}, "run_times": ["structure search with the learned potential PET-MAD (152 atoms): 747 s on 16 vCPUs (AMD EPYC).", "r²SCAN relaxation in our DFT code (152 atoms): 353 s on 16 vCPUs (AMD EPYC).", "r²SCAN single point in our DFT code (152 atoms): 1,840 s on 16 vCPUs (Intel Xeon)."]}